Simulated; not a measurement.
{"material": "amorphous As₄₂Se₃₅Te₂₃", "nominal_atomic_percent": {"As": 42.0, "Se": 35.0, "Te": 23.0}, "how_its_cells_were_made": "A learned potential (a NEP) cooled 6 melts of about 100 atoms (starting temperature 1200 K) at 0.7 K/ps, under 0.3 GPa, and another, PET-MAD, annealed them. VASP, in r²SCAN+rVV10 without spin, then relaxed each glass's atoms and volume at 0 K. The melts were cooled under a load, which was chosen to bring six trial glasses near their measured densities. So fast a quench leaves more disorder than a real glass has, and the composition may really crystallise or unmix.", "cell": "Number 2 of 6. One cell's values scatter about the glass's.", "atoms_in_the_cell": {"As": 42, "Se": 35, "Te": 23}, "structure": {"method": "A learned potential's quench, last relaxed in r²SCAN+rVV10 by our DFT code.", "cubic_cell_side_angstrom": 14.41, "positions_angstrom": {"As": [[5.62, 11.13, 6.31], [3.67, 1.98, 4.64], [11.42, 11.54, 12.38], [11.3, 3.16, 8.61], [8.86, 1.85, 12.1], [8.45, 5.69, 12.69], [13.31, 13.59, 2.26], [10.51, 0.42, 10.94], [13.02, 9.71, 6.83], [7.68, 8.37, 4.81], [8.22, 11.79, 2.32], [11.25, 11.92, 4.5], [5.64, 6.95, 8.14], [9.81, 7.22, 4.07], [7.8, 3.2, 10.2], [3.77, 4.27, 8.83], [3.59, 2.19, 0.92], [5.1, 13.62, 3.16], [5.44, 13.71, 6.38], [4.3, 14.25, 0.9], [12.46, 1.2, 7.37], [12.31, 2.06, 10.67], [13.22, 8.52, 12.3], [1.27, 12.58, 5.28], [8.5, 5.08, 3.96], [12.76, 5.88, 4.84], [11.79, 12.32, 8.75], [1.35, 6.65, 0.44], [1.05, 3.78, 3.11], [8.86, 2.91, 0.91], [3.22, 11.62, 14.34], [12.9, 5.48, 10.48], [1.52, 14.05, 11.59], [14.03, 8.36, 8.7], [14.17, 9.59, 14.34], [4.1, 2.3, 11.83], [9.16, 8.96, 11.7], [2.05, 1.51, 2.77], [9.08, 11.11, 13.04], [2.55, 10.14, 10.75], [5.32, 3.68, 1.95], [2.61, 8.93, 7.44]], "Se": [[13.69, 0.54, 9.36], [11.71, 3.05, 2.29], [10.22, 7.25, 13.12], [6.92, 8.15, 12.15], [2.63, 12.21, 3.34], [13.91, 11.86, 7.58], [5.87, 11.34, 2.71], [1.69, 1.97, 12.21], [8.94, 5.23, 1.6], [3.76, 13.55, 10.86], [10.11, 3.57, 13.28], [9.08, 2.22, 8.44], [14.33, 4.47, 8.76], [3.13, 8.1, 9.73], [1.03, 4.3, 0.77], [10.83, 10.29, 7.72], [10.98, 6.84, 6.14], [11.52, 13.91, 12.95], [10.74, 13.9, 7.26], [3.54, 11.16, 7.57], [13.62, 7.54, 1.15], [4.26, 7.64, 6.26], [11.88, 9.85, 3.38], [12.02, 10.76, 0.18], [5.88, 4.61, 7.66], [8.9, 11.38, 4.61], [4.18, 1.97, 9.42], [11.96, 7.37, 9.37], [10.96, 13.57, 2.72], [8.91, 5.35, 10.36], [6.7, 2.86, 14.25], [1.24, 12.73, 13.63], [0.2, 6.61, 11.82], [6.47, 6.39, 4.17], [8.16, 12.37, 11.3]], "Te": [[4.83, 5.78, 0.44], [2.93, 9.17, 13.13], [14.02, 0.11, 4.6], [6.21, 9.3, 0.01], [2.26, 14.11, 7.33], [7.96, 7.99, 7.49], [0.25, 6.07, 6.73], [7.5, 0.44, 2.9], [0.04, 10.59, 3.21], [3.16, 7.36, 2.28], [13.47, 1.6, 1.15], [14.2, 10.33, 10.64], [7.7, 0.42, 5.68], [5.26, 12.01, 12.53], [8.47, 9.11, 1.55], [1.92, 2.3, 6.54], [3.45, 4.55, 4.02], [1.26, 8.42, 4.44], [11.76, 3.43, 4.82], [7.26, 11.04, 8.38], [6.59, 13.79, 8.76], [6.43, 14.33, 13.79], [4.2, 4.91, 11.41]]}}, "density": {"method": "The volume that VASP's r²SCAN+rVV10 gave after the learned potential's quench.", "known_error": "It was about 4% under the measured density in 32 chalcogenide glasses and films.", "g_per_cm3": 4.91}, "thermal_conductivity": {"method": "Calculated by the harmonic theory of Allen and Feldman, in r²SCAN+rVV10 without spin, by our plane-wave PAW DFT code. That relaxed the cell's atoms again at its volume, to 0.003 eV/Å, and found its force constants by perturbation theory, at 300 eV and Γ. They were interpolated to 4×4×4 wavevectors, with the long-ranged forces of the Born charges. A mode's diffusivity sums its couplings to the others by the heat flux, and we gave that sum's delta function a Gaussian's standard deviation of 0.35 meV, which is four spacings of the lower half of the modes. The modes have Bose–Einstein statistics, and the structure is frozen at every temperature. Anharmonicity, the long free paths of sound waves, any electrons' heat and a film's interfaces are left out.", "known_error": "It usually reads low, and it failed its check on changes. For about 35 chalcogenide glasses and films at room temperature, it gave a median of about 0.75 of the measured value, and 0.6 to 1.15 for eight in ten. Most bulk selenides read about 0.7, as did Ge₂Sb₂Te₅, the best-measured film, while one laboratory's films and two Te-rich glasses mostly read high. It followed the changes among bulk Ge–Ga–Se glasses, but among like tellurides it did worse than assuming none. Other temperatures are unchecked, and many such glasses soften or crystallise below 600 K.", "at_300_k_w_per_m_k": 0.151, "along_x_y_and_z_at_300_k_w_per_m_k": [0.132, 0.173, 0.149], "by_temperature_w_per_m_k": {"100 K": 0.139, "150 K": 0.146, "200 K": 0.149, "250 K": 0.151, "300 K": 0.151, "400 K": 0.152, "500 K": 0.153, "600 K": 0.153}}, "dielectric_response": {"method": "Perturbation theory in r²SCAN+rVV10 by our DFT code, on one shifted k-point, with the ions' part from the harmonic modes at Γ. One soft mode can dominate that part in a cell.", "known_error": "These weren't checked against measurements, and defect levels in a quenched cell's gap can inflate them. In 99 chalcogenide cells the electronic constant was a median 6% above that of a method in VASP, and the static one 9%. In this cell, the program warned that the k-points may be too few for this response.", "electronic_dielectric_constant": 13.3, "static_dielectric_constant": 23.0, "mean_born_charges_e": {"As": 1.36, "Se": -1.35, "Te": -0.42}}, "run_times": ["r²SCAN+rVV10 relaxation, perturbation theory with a field and Allen–Feldman sums in our DFT code (100 atoms): 1,182 s on 16 vCPUs (AMD EPYC)."]}